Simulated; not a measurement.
{"formula": "Cs3CdI5", "space_group": "Pnma", "property": "electronic permittivity and Born charges", "method": {"name": "HSE06 perturbation theory, with the ions held, on the structure from r²SCAN+rVV10", "program": "dft", "known_error": "In our tests of HSE06 on 19 crystals without moments, the electronic permittivity was typically 2% from the measured one, and at worst 35% too low."}, "notes": ["The indices and the reflectance, at normal incidence, hold well below the gap and above the vibrations, and the polarisability is by Clausius and Mossotti's relation. A single permittivity is a mean over directions, and the single index and the reflectance follow from the mean electronic permittivity. The principal indices are listed lowest first, and the birefringence is their spread.", "Tensors have x along a and y in the plane of a and b, and a Born tensor is that of the atom at its site's listed position, with a row for each direction of the field. An element's sites are numbered in the structure's order.", "The structure's stability wasn't tested in HSE06.", "The values leave out spin–orbit coupling.", "The remaining notes are on the crystal's structure and ground state.", "The gap of a halide in r²SCAN+rVV10 is typically 25 to 35% too narrow, by our tests.", "With spin–orbit coupling a gap in r²SCAN+rVV10 is usually too narrow, so it needn't be nearer the real one than the gap without."], "caution": "Some of these results are doubtful; see the notes after them.", "values": {"electronic_permittivity": 3.18, "refractive_index": 1.78, "principal_refractive_indices": [1.775, 1.783, 1.795], "birefringence": 0.019, "reflectance_below_the_gap": 0.079, "electronic_polarisability_Å3_per_formula_unit": 43.2, "electronic_permittivity_tensor": [[3.15, 0, 0], [0, 3.22, 0], [0, 0, 3.18]], "born_charges_e": [{"site": "Cs1", "mean": 1.35, "tensor": [[1.44, 0, 0.04], [0, 1.27, 0], [-0.01, 0, 1.34]]}, {"site": "Cs2", "mean": 1.29, "tensor": [[1.21, 0.11, -0.08], [0.06, 1.43, 0.05], [-0.1, 0.03, 1.23]]}, {"site": "Cd", "mean": 1.95, "tensor": [[1.8, 0, 0.04], [0, 2.09, 0], [0.08, 0, 1.97]]}, {"site": "I1", "mean": -1.15, "tensor": [[-0.84, 0, 0.12], [0, -0.91, 0], [0.14, 0, -1.69]]}, {"site": "I2", "mean": -1.3, "tensor": [[-1.36, 0, -0.02], [0, -1.27, 0], [-0.05, 0, -1.26]]}, {"site": "I3", "mean": -1.14, "tensor": [[-1.4, 0, 0.31], [0, -1.01, 0], [0.31, 0, -1.0]]}, {"site": "I4", "mean": -1.15, "tensor": [[-1.03, -0.32, -0.09], [-0.29, -1.51, -0.13], [-0.04, -0.17, -0.91]]}]}, "structure": {"cell": {"a": 9.924, "b": 11.838, "c": 14.641}, "sites": [["Cs", "4c", 0.0735, 0.25, 0.0513], ["Cs", "8d", 0.074, 0.0135, 0.3283], ["Cd", "4c", 0.1897, 0.25, 0.6068], ["I", "4c", 0.1294, 0.25, 0.7925], ["I", "4c", 0.3156, 0.25, 0.2647], ["I", "4c", 0.4524, 0.25, 0.9963], ["I", "8d", 0.1885, 0.5473, 0.0609]], "relaxed_in": "r²SCAN+rVV10", "starting_structure": "a calculated one from the Materials Project"}, "ground_state": {"method": "r²SCAN+rVV10", "program": "dft", "energy_above_hull_meV_per_atom": 0, "magnetic_order": "none"}, "notes_on_the_results": {"notes": ["Those differ slightly, which adds to the error of any difference between the runs, and can by itself fail a check.", "The field's k-mesh was a little too coarse. So HSE06's response is corrected by two thirds of the change that r²SCAN shows from that mesh to a converged one, since HSE06's electronic permittivity changed by about that share in our tests. Uncorrected, the mean electronic permittivity is 3.15.", "The remaining notes are on the crystal's structure and ground state.", "The ground state's band edges weren't searched for again with spin–orbit coupling, so its gap with that may be too wide."]}, "run_times": {"this_property": ["HSE06 single point (36 atoms, 2 k-points): 41 s on 16 vCPUs (Intel Xeon).", "HSE06 DFPT permittivity and Born charges with their ground state (36 atoms, 2 k-points): 2.8 h on 32 vCPUs (Intel Xeon).", "r²SCAN DFPT permittivity and Born charges with their ground state (36 atoms, 2 k-points): 7.2 min on 16 vCPUs (Intel Xeon).", "r²SCAN DFPT permittivity and Born charges with their ground state (36 atoms, 8 k-points, further k-points of its own for the field's response): 2.7 min on 16 vCPUs (Intel Xeon).", "Together these used 94 vCPU-hours."]}}